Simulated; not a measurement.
{"fragment": "CH3NC(CH)O", "formula": "C3H4NO", "face": "Ru(10-11)", "about": "Part of a network of reactions for the thermal atomic layer deposition of Ru on itself. The slab was cut from the crystal at rev-vdW-DF2's lattice (a = 2.711, c = 4.276 Å), and is 6.5 Å thick, with its lowest 50% of atoms held. In rev-vdW-DF2 its surface energy is 10% above that of the lowest face that was tried, (0001). In rev-vdW-DF2's tests of this slab with Cl, CO and an adatom, a finer k-mesh than the energies' moved an energy of adsorption by up to 0.02 eV (1.0%), a wider cell (where the site was the same) by 0.008 eV (0.4%), and more held layers by 0.09 eV (4.8%), where the percentages are of those energies' mean size.", "method": "Plane-wave PAW DFT. rev-vdW-DF2 made the structures and vibrations, from starts that learned potentials proposed, and r²SCAN+rVV10, optB88-vdW and RPBE are single points on those structures. optB88-vdW is close kin to rev-vdW-DF2, so their agreement shows little, and RPBE has no dispersion, so it binds large fragments too weakly. A star marks what is adsorbed. Each fragment is alone in its cell on a clean face, where a film that grows is crowded and rough. Energies are electronic, with no zero-point energy unless they say so. The slab is Ru56, with its lowest 28 atoms held, in a cell of 0.93 nm² by 22.5 Å, with a dipole correction. Its k-mesh is 2×2 shifted for structures and 3×3 for energies, which are extrapolated from a Gaussian smearing of 0.2 eV. Each energy had a search for lower electronic states. rev-vdW-DF2's also tested for a magnet, and the other methods have spin only where it found one. Free molecules and solids were relaxed in rev-vdW-DF2 too, in cells and meshes of their own, and each method has one cutoff for them and the slab. Atoms count as bonded within 1.22 times the sum of their covalent radii plus 0.1 Å, and hollows of different stacking aren't told apart. Wavenumbers are with the slab held still, so by the reduced mass the stretch of a bond to one of its atoms is too low, by up to about half where that atom is much the lighter.", "search": "The learned potential PET-MAD relaxed 112 starts, which were made by docking it at random sites. It then tried 96 changes to the lowest. Another learned potential relaxed 144 more starts. DFT relaxed 5 of the proposed structures.", "known_errors": ["Against 9 binding energies of H, O and small molecules on Ru, Rh and Ir, derived from measurements, the mean absolute error was 0.33 eV (29% of the mean size) in rev-vdW-DF2, 0.49 (43%) in r²SCAN+rVV10, 0.33 (29%) in optB88-vdW and 0.29 (25%) in RPBE. In rev-vdW-DF2, all of them were too strong. RPBE's error is mostly that of NH₃ and two alkanes, which it binds too weakly or not at all. In rev-vdW-DF2, 7 differences between them of over 0.2 eV (0.61 on average) were 25% off, and 100% had the right sign. So rev-vdW-DF2 missed our pass mark (0.2 eV and 25%, with differences under 50% off and 85% right in sign). Trends between faces are barely tested. No measured case had a halogen, a precursor or a large ligand, or was on Mo or a compound.", "A random 75 early fragments were searched again, about three times as hard and from another seed. In rev-vdW-DF2 that found a state over 0.1 eV lower (3% of a mean formation energy) in 6 of them, by at most 0.8 eV. The larger ones among them had had about 50 to 65 starts on PET-MAD, where later ones have 112."], "first_starts_that_became_something_else_on_PET-MAD": {"CH3NCO* + CH*": 1}, "formation_energy_eV": {"reaction": "3 CH4(g) + H2O(g) + NH3(g) → CH3NC(CH)O* + 6.5 H2(g)", "rev-vdW-DF2": 2.39, "r²SCAN+rVV10": 2.74, "optB88-vdW": 2.31, "RPBE": 4.11, "range": "1.80 eV, 62% of their mean size (0.43 eV without RPBE)", "signs": "agree"}, "in_rev-vdW-DF2": {"bonded": "C to 2 Ru; N to 2 Ru", "bonds_to_the_slab_Å": {"C1–Ru(s)": [2.07, 2.07], "N5–Ru(s)": [2.11, 2.11]}, "own_bonds_Å": {"C1–H2": 1.1, "C1–C3": 1.47, "C3–O4": 1.22, "C3–N5": 1.45, "N5–C6": 1.48, "C6–H7": 1.1, "C6–H8": 1.11, "C6–H9": 1.1}, "bader_charge_e": -0.77, "bader_charges_e": {"C1": -0.36, "H2": 0.06, "C3": 1.23, "O4": -1.09, "N5": -0.98, "C6": 0.3, "H7": 0.05, "H8": -0.01, "H9": 0.05}, "work_function_eV": {"clean": 5.2, "with_it": 5.5}, "d_band_centre_of_the_bonded_atoms_when_clean_eV": -1.38, "largest_move_of_a_slab_atom_Å": 0.11, "wavenumbers_cm-1": "60 114 141 237 264 317 329 364 384 547 680 682 745 784 1010 1074 1092 1118 1136 1364 1383 1412 1638 2829 2965 2967 3009", "poses_and_their_eV_above_it_on_the_structures_mesh": [["C to 2 Ru; N to 2 Ru", 0.0], ["C to 3 Ru; N to 2 Ru", 0.14], ["C to 2 Ru; C to 1 Ru; O to 1 Ru; N to 2 Ru", 0.2], ["C to 2 Ru (×2); O to 1 Ru; N to 2 Ru", 0.24], ["C to 3 Ru; N to 2 Ru", 0.3]], "structure_Å": "C1 0.00 0.00 1.50; H2 0.07 -0.87 2.17; C3 0.11 1.24 2.29; O4 0.29 1.25 3.49; N5 0.00 2.50 1.57; C6 0.08 3.64 2.51; H7 1.04 3.63 3.04; H8 0.01 4.58 1.93; H9 -0.73 3.59 3.24; Ru(s) 1.13 -0.18 -0.23; Ru(s) -1.52 -0.20 0.10; Ru(s) 1.12 2.54 -0.22; Ru(s) -1.53 2.55 0.11"}, "run_times": ["a search for a fragment's poses with the learned potential PET-MAD (65 atoms): 452 s on 16 vCPUs (Intel Xeon).", "relaxations with a learned potential, and not DFT (65 atoms): 18 s on one shared H100.", "rev-vdW-DF2 relaxation of a slab, 6 runs (56 to 65 atoms): 27 to 223 s each on 16 vCPUs (AMD EPYC, Intel Xeon).", "rev-vdW-DF2 single point on a slab, with a search for lower electronic states, 3 runs (56 to 65 atoms): 19 to 422 s each on 16 vCPUs (AMD EPYC, Intel Xeon).", "r²SCAN+rVV10 single point on a slab, with a search for lower electronic states, 2 runs (56 to 65 atoms): 134 to 248 s each on 16 vCPUs (AMD EPYC, Intel Xeon).", "optB88-vdW single point on a slab, with a search for lower electronic states, 2 runs (56 to 65 atoms): 45 to 120 s each on 16 vCPUs (AMD EPYC, Intel Xeon).", "RPBE single point on a slab, with a search for lower electronic states, 2 runs (56 to 65 atoms): 65 to 69 s each on 16 vCPUs (Intel Xeon).", "rev-vdW-DF2 force constants of an adsorbate by finite differences in the DFT code, 2 runs (65 atoms): 492 to 841 s each on 16 vCPUs (Intel Xeon)."]}